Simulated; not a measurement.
{"series": "Monolayers of SnS's type, with Sn and Se above, Pb and X below", "what_changes": "the element X", "about": "These values are gathered from the members' own records, and the series may have further members that aren't given here. A pair of members is compared in the methods that have both. The methods disagree on it if two put it in opposite orders, each by more than any stated margin, and it's otherwise too close to tell if one is within that margin. Signs are counted likewise. A percentage is null where the mean size is within the margin. Agreement between methods doesn't show that they're right.", "quantities": [{"quantity": "the size of the polarisation along x, in pC/m", "methods_and_checks": ["Plane-wave PAW DFT in VASP, for free-standing layers with static nuclei, each in its method's own structure. Any values in HSE06 or the RPA are instead single points on the r²SCAN+rVV10 structures. Each layer's type of structure is assumed, and it may never have been made in that form. The layer has two puckered planes, in a rectangular cell of 4 atoms. Its polar shift is the metals' along x (armchair), against the chalcogens that they face across the layer. The barrier is the top of the path over the polar form, with that form's lattice held. A free lattice could instead turn its polar axis by way of the form with the shift along the diagonal, which lies far lower. Polarisations, energies and gaps weren't checked against measurements. r²SCAN+rVV10's polar displacements are 21% off those measured in bulk crystals."], "members": [{"member": "PbSnSSe (Sn and Se above, Pb and S below)", "r²SCAN+rVV10": 159.0, "r²SCAN": 214.0, "HSE06": 157.0, "PBEsol": 0.0, "LDA": 0.0}, {"member": "PbSnSeTe (Sn and Se above, Pb and Te below)", "note": "In r²SCAN+rVV10 another form lies lower. In LDA its energies are single points with 20×20 k-points, which is finer than in most cases.", "r²SCAN+rVV10": 235.0, "r²SCAN": 252.0, "PBEsol": 182.0, "LDA": 182.0, "HSE06": 231.0}, {"member": "PbSnSe₂ (Sn and Se above, Pb and Se below)", "note": "In PBEsol its energies are single points with 20×20 k-points, which is finer than in most cases.", "r²SCAN+rVV10": 187.0, "r²SCAN": 221.0, "PBEsol": 59.0, "HSE06": 184.0, "LDA": 0.0}], "agreement": {"margin": 2.0, "all methods": {"on_each_member's_sign": {"agree": 1, "disagree": 0, "too_close_to_tell": 2}, "on_each_pair's_order": {"agree": 2, "disagree": 0, "too_close_to_tell": 1}}, "r²SCAN against r²SCAN+rVV10": {"on_each_member's_sign": {"agree": 3, "disagree": 0}, "on_each_pair's_order": {"agree": 3, "disagree": 0}, "mean_difference": 35.3, "mean_absolute_difference_as_percent_of_the_mean_size": 18.2, "mean_absolute_difference_in_changes_between_members_as_percent_of_their_mean_size": 50.0}, "HSE06 against r²SCAN+rVV10": {"on_each_member's_sign": {"agree": 3, "disagree": 0}, "on_each_pair's_order": {"agree": 3, "disagree": 0}, "mean_difference": -3.0, "mean_absolute_difference_as_percent_of_the_mean_size": 1.5, "mean_absolute_difference_in_changes_between_members_as_percent_of_their_mean_size": 2.6}, "PBEsol against r²SCAN+rVV10": {"on_each_member's_sign": {"agree": 2, "disagree": 0, "too_close_to_tell": 1}, "on_each_pair's_order": {"agree": 3, "disagree": 0}, "mean_difference": -113.0, "mean_absolute_difference_as_percent_of_the_mean_size": 58.5, "mean_absolute_difference_in_changes_between_members_as_percent_of_their_mean_size": 139.5}, "LDA against r²SCAN+rVV10": {"on_each_member's_sign": {"agree": 1, "disagree": 0, "too_close_to_tell": 2}, "on_each_pair's_order": {"agree": 2, "disagree": 0, "too_close_to_tell": 1}, "mean_difference": -133.0, "mean_absolute_difference_as_percent_of_the_mean_size": 68.7, "mean_absolute_difference_in_changes_between_members_as_percent_of_their_mean_size": 176.3}}}, {"quantity": "the barrier to uniform reversal with the lattice held, in meV per cell", "methods_and_checks": ["Plane-wave PAW DFT in VASP, for free-standing layers with static nuclei, each in its method's own structure. Any values in HSE06 or the RPA are instead single points on the r²SCAN+rVV10 structures. Each layer's type of structure is assumed, and it may never have been made in that form. The layer has two puckered planes, in a rectangular cell of 4 atoms. Its polar shift is the metals' along x (armchair), against the chalcogens that they face across the layer. The barrier is the top of the path over the polar form, with that form's lattice held. A free lattice could instead turn its polar axis by way of the form with the shift along the diagonal, which lies far lower. Polarisations, energies and gaps weren't checked against measurements. r²SCAN+rVV10's polar displacements are 21% off those measured in bulk crystals."], "members": [{"member": "PbSnSSe (Sn and Se above, Pb and S below)", "r²SCAN+rVV10": 4.42, "r²SCAN": 17.54, "HSE06": 4.84}, {"member": "PbSnSeTe (Sn and Se above, Pb and Te below)", "note": "In r²SCAN+rVV10 another form lies lower. In LDA its energies are single points with 20×20 k-points, which is finer than in most cases.", "r²SCAN+rVV10": 72.31, "r²SCAN": 94.04, "PBEsol": 21.59, "LDA": 18.06, "HSE06": 71.86}, {"member": "PbSnSe₂ (Sn and Se above, Pb and Se below)", "note": "In PBEsol its energies are single points with 20×20 k-points, which is finer than in most cases.", "r²SCAN+rVV10": 13.5, "r²SCAN": 27.07, "PBEsol": 0.2, "HSE06": 12.73}], "agreement": {"margin": 0.5, "all methods": {"on_each_member's_sign": {"agree": 2, "disagree": 0, "too_close_to_tell": 1}, "on_each_pair's_order": {"agree": 3, "disagree": 0}}, "r²SCAN against r²SCAN+rVV10": {"on_each_member's_sign": {"agree": 3, "disagree": 0}, "on_each_pair's_order": {"agree": 3, "disagree": 0}, "mean_difference": 16.1, "mean_absolute_difference_as_percent_of_the_mean_size": 53.7, "mean_absolute_difference_in_changes_between_members_as_percent_of_their_mean_size": 12.7}, "HSE06 against r²SCAN+rVV10": {"on_each_member's_sign": {"agree": 3, "disagree": 0}, "on_each_pair's_order": {"agree": 3, "disagree": 0}, "mean_difference": -0.267, "mean_absolute_difference_as_percent_of_the_mean_size": 1.8, "mean_absolute_difference_in_changes_between_members_as_percent_of_their_mean_size": 1.8}, "PBEsol against r²SCAN+rVV10": {"on_each_member's_sign": {"agree": 1, "disagree": 0, "too_close_to_tell": 1}, "on_each_pair's_order": {"agree": 1, "disagree": 0}, "mean_difference": -32.0, "mean_absolute_difference_as_percent_of_the_mean_size": 74.6, "mean_absolute_difference_in_changes_between_members_as_percent_of_their_mean_size": 63.6}}}, {"quantity": "the energy with no polar shift over the polar form's, on that form's lattice, in meV per cell", "methods_and_checks": ["Plane-wave PAW DFT in VASP, for free-standing layers with static nuclei, each in its method's own structure. Any values in HSE06 or the RPA are instead single points on the r²SCAN+rVV10 structures. Each layer's type of structure is assumed, and it may never have been made in that form. The layer has two puckered planes, in a rectangular cell of 4 atoms. Its polar shift is the metals' along x (armchair), against the chalcogens that they face across the layer. The barrier is the top of the path over the polar form, with that form's lattice held. A free lattice could instead turn its polar axis by way of the form with the shift along the diagonal, which lies far lower. Polarisations, energies and gaps weren't checked against measurements. r²SCAN+rVV10's polar displacements are 21% off those measured in bulk crystals."], "members": [{"member": "PbSnSSe (Sn and Se above, Pb and S below)", "r²SCAN+rVV10": 5.52, "r²SCAN": 21.32, "PBEsol": 0.01, "LDA": 0.01, "HSE06": 6.29}, {"member": "PbSnSeTe (Sn and Se above, Pb and Te below)", "note": "In r²SCAN+rVV10 another form lies lower. In LDA its energies are single points with 20×20 k-points, which is finer than in most cases.", "r²SCAN+rVV10": 125.39, "r²SCAN": 157.81, "PBEsol": 43.8, "LDA": 36.63, "HSE06": 121.6}, {"member": "PbSnSe₂ (Sn and Se above, Pb and Se below)", "note": "In PBEsol its energies are single points with 20×20 k-points, which is finer than in most cases.", "r²SCAN+rVV10": 21.75, "r²SCAN": 39.9, "PBEsol": 0.18, "LDA": 0.01, "HSE06": 20.49}], "agreement": {"margin": 0.5, "all methods": {"on_each_member's_sign": {"agree": 1, "disagree": 0, "too_close_to_tell": 2}, "on_each_pair's_order": {"agree": 2, "disagree": 0, "too_close_to_tell": 1}}, "r²SCAN against r²SCAN+rVV10": {"on_each_member's_sign": {"agree": 3, "disagree": 0}, "on_each_pair's_order": {"agree": 3, "disagree": 0}, "mean_difference": 22.1, "mean_absolute_difference_as_percent_of_the_mean_size": 43.5, "mean_absolute_difference_in_changes_between_members_as_percent_of_their_mean_size": 13.9}, "PBEsol against r²SCAN+rVV10": {"on_each_member's_sign": {"agree": 1, "disagree": 0, "too_close_to_tell": 2}, "on_each_pair's_order": {"agree": 2, "disagree": 0, "too_close_to_tell": 1}, "mean_difference": -36.2, "mean_absolute_difference_as_percent_of_the_mean_size": 71.2, "mean_absolute_difference_in_changes_between_members_as_percent_of_their_mean_size": 63.5}, "LDA against r²SCAN+rVV10": {"on_each_member's_sign": {"agree": 1, "disagree": 0, "too_close_to_tell": 2}, "on_each_pair's_order": {"agree": 2, "disagree": 0, "too_close_to_tell": 1}, "mean_difference": -38.7, "mean_absolute_difference_as_percent_of_the_mean_size": 76.0, "mean_absolute_difference_in_changes_between_members_as_percent_of_their_mean_size": 69.5}, "HSE06 against r²SCAN+rVV10": {"on_each_member's_sign": {"agree": 3, "disagree": 0}, "on_each_pair's_order": {"agree": 3, "disagree": 0}, "mean_difference": -1.43, "mean_absolute_difference_as_percent_of_the_mean_size": 3.8, "mean_absolute_difference_in_changes_between_members_as_percent_of_their_mean_size": 3.8}}}, {"quantity": "the polar shift along x, in Å", "methods_and_checks": ["Plane-wave PAW DFT in VASP, for free-standing layers with static nuclei, each in its method's own structure. Any values in HSE06 or the RPA are instead single points on the r²SCAN+rVV10 structures. Each layer's type of structure is assumed, and it may never have been made in that form. The layer has two puckered planes, in a rectangular cell of 4 atoms. Its polar shift is the metals' along x (armchair), against the chalcogens that they face across the layer. The barrier is the top of the path over the polar form, with that form's lattice held. A free lattice could instead turn its polar axis by way of the form with the shift along the diagonal, which lies far lower. Polarisations, energies and gaps weren't checked against measurements. r²SCAN+rVV10's polar displacements are 21% off those measured in bulk crystals."], "members": [{"member": "PbSnSSe (Sn and Se above, Pb and S below)", "r²SCAN+rVV10": 0.185, "r²SCAN": 0.265, "PBEsol": 0.0, "LDA": -0.002}, {"member": "PbSnSeTe (Sn and Se above, Pb and Te below)", "note": "In r²SCAN+rVV10 another form lies lower. In LDA its energies are single points with 20×20 k-points, which is finer than in most cases.", "r²SCAN+rVV10": 0.322, "r²SCAN": 0.358, "PBEsol": 0.23, "LDA": 0.218}, {"member": "PbSnSe₂ (Sn and Se above, Pb and Se below)", "note": "In PBEsol its energies are single points with 20×20 k-points, which is finer than in most cases.", "r²SCAN+rVV10": 0.22, "r²SCAN": 0.275, "PBEsol": 0.062}], "agreement": {"margin": 0.01, "all methods": {"on_each_member's_sign": {"agree": 2, "disagree": 0, "too_close_to_tell": 1}, "on_each_pair's_order": {"agree": 2, "disagree": 0, "too_close_to_tell": 1}}, "r²SCAN against r²SCAN+rVV10": {"on_each_member's_sign": {"agree": 3, "disagree": 0}, "on_each_pair's_order": {"agree": 2, "disagree": 0, "too_close_to_tell": 1}, "mean_difference": 0.057, "mean_absolute_difference_as_percent_of_the_mean_size": 23.5, "mean_absolute_difference_in_changes_between_members_as_percent_of_their_mean_size": 32.1}, "PBEsol against r²SCAN+rVV10": {"on_each_member's_sign": {"agree": 2, "disagree": 0, "too_close_to_tell": 1}, "on_each_pair's_order": {"agree": 3, "disagree": 0}, "mean_difference": -0.145, "mean_absolute_difference_as_percent_of_the_mean_size": 59.8, "mean_absolute_difference_in_changes_between_members_as_percent_of_their_mean_size": 67.9}, "LDA against r²SCAN+rVV10": {"on_each_member's_sign": {"agree": 1, "disagree": 0, "too_close_to_tell": 1}, "on_each_pair's_order": {"agree": 1, "disagree": 0}, "mean_difference": -0.146, "mean_absolute_difference_as_percent_of_the_mean_size": 57.4, "mean_absolute_difference_in_changes_between_members_as_percent_of_their_mean_size": 60.6}}}, {"quantity": "the gap, in eV", "methods_and_checks": ["Plane-wave PAW DFT in VASP, for free-standing layers with static nuclei, each in its method's own structure. Any values in HSE06 or the RPA are instead single points on the r²SCAN+rVV10 structures. Each layer's type of structure is assumed, and it may never have been made in that form. The layer has two puckered planes, in a rectangular cell of 4 atoms. Its polar shift is the metals' along x (armchair), against the chalcogens that they face across the layer. The barrier is the top of the path over the polar form, with that form's lattice held. A free lattice could instead turn its polar axis by way of the form with the shift along the diagonal, which lies far lower. Polarisations, energies and gaps weren't checked against measurements. r²SCAN+rVV10's polar displacements are 21% off those measured in bulk crystals."], "members": [{"member": "PbSnSSe (Sn and Se above, Pb and S below)", "r²SCAN+rVV10": 1.37, "r²SCAN": 1.453, "PBEsol": 0.842, "LDA": 0.803, "HSE06": 1.585}, {"member": "PbSnSeTe (Sn and Se above, Pb and Te below)", "note": "In r²SCAN+rVV10 another form lies lower. In LDA its energies are single points with 20×20 k-points, which is finer than in most cases.", "r²SCAN+rVV10": 1.381, "r²SCAN": 1.458, "PBEsol": 0.914, "LDA": 0.832, "HSE06": 1.581}, {"member": "PbSnSe₂ (Sn and Se above, Pb and Se below)", "note": "In PBEsol its energies are single points with 20×20 k-points, which is finer than in most cases.", "r²SCAN+rVV10": 1.359, "r²SCAN": 1.428, "PBEsol": 0.829, "LDA": 0.76, "HSE06": 1.568}], "agreement": {"margin": 0.02, "all methods": {"on_each_member's_sign": {"agree": 3, "disagree": 0}, "on_each_pair's_order": {"agree": 0, "disagree": 0, "too_close_to_tell": 3}}, "r²SCAN against r²SCAN+rVV10": {"on_each_member's_sign": {"agree": 3, "disagree": 0}, "on_each_pair's_order": {"agree": 1, "disagree": 0, "too_close_to_tell": 2}, "mean_difference": 0.0763, "mean_absolute_difference_as_percent_of_the_mean_size": 5.6, "mean_absolute_difference_in_changes_between_members_as_percent_of_their_mean_size": null}, "PBEsol against r²SCAN+rVV10": {"on_each_member's_sign": {"agree": 3, "disagree": 0}, "on_each_pair's_order": {"agree": 1, "disagree": 0, "too_close_to_tell": 2}, "mean_difference": -0.508, "mean_absolute_difference_as_percent_of_the_mean_size": 37.1, "mean_absolute_difference_in_changes_between_members_as_percent_of_their_mean_size": null}, "LDA against r²SCAN+rVV10": {"on_each_member's_sign": {"agree": 3, "disagree": 0}, "on_each_pair's_order": {"agree": 1, "disagree": 0, "too_close_to_tell": 2}, "mean_difference": -0.572, "mean_absolute_difference_as_percent_of_the_mean_size": 41.7, "mean_absolute_difference_in_changes_between_members_as_percent_of_their_mean_size": null}, "HSE06 against r²SCAN+rVV10": {"on_each_member's_sign": {"agree": 3, "disagree": 0}, "on_each_pair's_order": {"agree": 0, "disagree": 0, "too_close_to_tell": 3}, "mean_difference": 0.208, "mean_absolute_difference_as_percent_of_the_mean_size": 15.2, "mean_absolute_difference_in_changes_between_members_as_percent_of_their_mean_size": null}}}]}